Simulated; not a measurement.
{"formula": "Y7ScO12", "space_group": "C2/c", "property": "barrier to an ion's migration", "of": {"ion": "Y", "charge": 3, "mechanism": "vacancy", "path": "the easiest"}, "method": {"name": "HSE06 in a supercell, on paths from nudged elastic bands in the learned potential PET-MAD", "program": "The DFT code, with UPET 0.3.1 and ASE 3.30 for the paths", "known_error": "In our tests on 21 barriers of charged defects in insulators, nearly all of them vacancies, HSE06 missed the measured one by 0.16 eV on average and was too low in 17, where r²SCAN missed by 0.13 eV; none of those had a charge of over 2, for which supercells err more."}, "notes": ["The barrier is the least energy, above the lowest form of one isolated vacancy, at which the hops that were found join into an endless path. The energy to make the vacancy, its binding to other defects, and zero-point motion are left out.", "The supercell has 80 atoms and repeats every 10.5 Å, with the crystal's lattice held. The vacancy is made by removing Y³⁺, against a uniform background charge, so no polaron goes with it. A real vacancy may take a lower charge than that. The lattice is r²SCAN's, and HSE06's own could give another barrier. The potential has no notion of charge, so its own energies may be those of another charge.", "The potential's own figures and the size corrections come from structures that the learned potential PET-MAD relaxed and DFT didn't. The potential was trained on r²SCAN, and has no notion of charge.", "Each energy has its own size correction, for the strain between the defect and its periodic copies, which the potential finds in a cell of 320 atoms. By a sum over point charges, the charge's interaction with its copies makes the barrier too high by about 1.4 eV divided by the static permittivity, which wasn't calculated.", "HSE06 samples the supercell's whole zone with one special k-point.", "An element's sites are numbered in the order in which the structure lists them.", "The search follows a limited number of forms and hops, and can miss a lower path.", "Fixed settings of the search for hops, unless a run says otherwise: BFGS relaxes the defect's forms to 0.015 eV/Å or for 150 steps, whichever comes first. Each hop is first relaxed halfway along, in up to 5 of the roomiest ways past the atoms in between. Only hops that may bear on a barrier, and a few more, get a band, by one of those ways. Another way gets one only if its middle lies below that band's top, so a lower way can be missed. A band starts with 5 to 9 images between its ends, and has springs of 1 eV/Å² and the improved tangent. FIRE moves it to 0.3 eV/Å or for 25 steps, and then, with its top image climbing and looser limits for the others, to 0.04 eV/Å or for 80 steps. A band that passes a resting place is split there. A top image that hasn't settled is then moved on its own, by BFGS. A hop is given up if its ends relax to other places, if over 0.12 eV/Å is left on its top image, or if an atom jumps over 2.2 Å between images. In a larger cell BFGS relaxes each form and saddle to 0.01 eV/Å or for 110 steps, with a saddle kept from moving along its band. Any band still running 120 minutes into the search is stopped, and so is any relaxation at 180 minutes.", "Fixed settings of DFT's correction of a hop: it takes up to 10 quasi-Newton steps, which start from the potential's force constants and move no atom over 0.2 Å. They end once the next is predicted to change the energy by under 0.02 eV, or 0.06 after the last that is allowed, and that change is added. A saddle whose first forces reach 0.15 eV/Å (rms) is also tested by a step off it, if any step is left. HSE06 takes its own such steps after the semilocal functional's, from that one's geometry and force constants wherever it has settled the cell.", "The remaining notes are on the crystal's structure and ground state.", "The gap in r²SCAN is typically 20 to 30% too narrow, by our tests."], "caution": "Some of these results are doubtful; see the notes after them.", "structure": {"cell": {"a": 14.833, "b": 10.518, "c": 10.51, "beta": 134.84}, "sites": [["Y", "4a", 0, 0, 0], ["Y", "4e", 0, 0.2203, 0.25], ["Y", "4e", 0, 0.7117, 0.25], ["Y", "8f", 0.216, 0.2514, 0.7176], ["Y", "8f", 0.2461, 0.4981, 0.5302], ["Sc", "4b", 0, 0.5, 0], ["O", "8f", 0.0903, 0.3738, 0.4571], ["O", "8f", 0.1003, 0.1314, 0.7436], ["O", "8f", 0.1262, 0.364, 0.0338], ["O", "8f", 0.1314, 0.1403, 0.2296], ["O", "8f", 0.1356, 0.41, 0.7628], ["O", "8f", 0.1408, 0.1008, 0.5104]], "relaxed_in": "r²SCAN", "starting_structure": "an ordered model of a disordered alloy, made by putting other elements into a structure from the Materials Project or the Crystallography Open Database and relaxing it with the learned potential PET-OMat"}, "values": {"barrier_by_its_own_sites_alone_eV": 2.55, "path_crosses_the_crystal": "along c", "hops_calculated_in_DFT": [{"between": "Y1 and Y3", "length_Å": 4.01, "direction": "in the bc plane", "saddle_above_the_lowest_form_eV": 2.55}, {"between": "Y1 and Y5", "length_Å": 4.0, "saddle_above_the_lowest_form_eV": 2.6}, {"between": "Y5 and Y2", "length_Å": 3.92, "saddle_above_the_lowest_form_eV": 2.62}, {"between": "Y1 and Y4", "length_Å": 3.97, "saddle_above_the_lowest_form_eV": 2.74}, {"between": "Y3 and Y4", "length_Å": 4.0, "saddle_above_the_lowest_form_eV": 2.93}], "neighbours_of_the_moving_ion": {"at_the_limiting_saddle": "3 O at 2.00 to 2.17 Å", "nearest_other_atom_there": "O at 2.75 Å", "nearest_O_there_had_they_not_moved": "1.72 to 2.25 Å", "nearest_O_when_it_is_on_its_lattice_site": "6 at 2.25 to 2.31 Å"}, "size_correction_in_the_barrier_eV": -0.06, "by_the_learned_potential_alone": {"barrier_by_its_own_sites_alone_eV": 2.39, "energies_along_the_limiting_hop_without_size_correction_eV": [0.0, 0.5, 1.81, 2.44, 2.11, 2.25, 1.67, 0.73, 0.34], "limiting_hop_bows_by_Å": 0.7}}, "ground_state": {"method": "r²SCAN", "program": "dft", "energy_above_hull_meV_per_atom": 14, "magnetic_order": "none"}, "notes_on_the_results": {"notes": ["Only hops between Y's own sites were tried, and the limiting one is 4.01 Å long, while Sc has like sites 3.43 Å from them. A path by way of those is probably lower, so this needn't be Y's real barrier. In three zinc-blende alloys, an ion's barrier by such long hops was 1.7 to 2.3 times that by short ones, at a composition where it had most of the sites.", "As the potential relaxes it, without DFT, the vacancy is lowest at Y1. It is 0.46 eV higher at Y3, 0.58 eV higher at Y4, 0.61 eV higher at Y5 and 0.74 eV higher at Y2.", "In the potential, and before any correction for the cell's size, the limiting hop has a resting place on the way, 0.33 eV below the saddle.", "For comparison, r²SCAN by the DFT code puts the limiting saddle 2.50 eV above the same form of the vacancy, with the same correction for the cell's size, where HSE06 has 2.55.", "On the vacancy as r²SCAN had relaxed it, HSE06 found forces of 0.05 eV/Å (rms), for which the change from relaxing, under 0.02 eV, was only estimated. On the saddle as r²SCAN had relaxed it, HSE06 found forces of 0.07 eV/Å (rms), and took 1 step, which moved atoms by up to 0.06 Å.", "Of 18 candidate hops, the potential has a finished band for each. With no correction for the cell's size, it has the limiting hop's top at 2.44 eV. The lowest hops that this calculation left to the potential are one from Y4 to Y5, of 4.01 Å, with its top at 2.51 eV; one from Y3 to Y5, of 3.45 Å, at 2.70 eV; one from Y4 to Y2, of 3.99 Å, at 2.78 eV.", "HSE06's barrier was sought only for the easiest path. In the semilocal functional, the easiest path takes 2.50 eV, and joining hops into one network in all three directions takes 2.72 eV, by a calculation that rests partly on structures which only the potential relaxed. The 2.72 eV is by Y's own sites alone, and a path by way of Sc's is probably lower.", "In the supercell the potential has 2.44 eV for the saddle that limits its own easiest path, and on the same structures, with no atom moved, a second potential, PET-OMat, has 2.34 eV."]}, "run_times": {"this_property": ["HSE06 single point, 11 runs: from 20 s (40 atoms, 4 k-points) to 84 s (79 atoms, 1 k-point, charged cell) on 16 vCPUs (AMD EPYC), summing to 12 min.", "r²SCAN single point, 13 runs: from 12 s (40 atoms, 4 k-points) to 33 s (79 atoms, 1 k-point, charged cell) on 4 vCPUs (AMD EPYC), summing to 5.2 min.", "The learned potential PET-MAD, relaxations and nudged elastic bands for a vacancy's hops, then single points of the smaller cell in PET-OMat (79 atoms, at least 18 paths, minima and saddles relaxed again with 319 atoms): 14 min on 16 vCPUs (AMD EPYC).", "The learned potential PET-MAD, finite-difference Hessian to precondition DFT's steps, 6 runs (79 atoms): 72 to 86 s each on 4 vCPUs (AMD EPYC), summing to 8.1 min.", "Together these used 7.6 vCPU-hours."]}}